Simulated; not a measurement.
{"subject": "Diffusion of Mg in place of Co, with one Co vacancy, along the Σ5 (310)[001] symmetric tilt boundary of CoSi2 (fluorite)", "series": ["Vacancies, alone or with a guest, diffusing along the Σ5 (310)[001] symmetric tilt boundary of CoSi2 (fluorite), in which the moving element changes", "Diffusion of Mg in place of Co, with one Co vacancy, along grain boundaries of CoSi2 (fluorite), in which the boundary changes"], "method": "Plane-wave PAW r²SCAN, at a cutoff of 510 eV, with no spin–orbit coupling, zero-point energy, tunnelling or entropy. The periodic cell has 174 sites and one defect, 8.4 Å from its images. Its size is fixed, as are the atoms at its second boundary, 12.4 Å away. The perfect crystal's cell has 96 sites, and meshes that are about as dense. A learned potential proposed the defect's forms and the hops between them, some of several atoms at once, within about 4.5 Å of the boundary. An optimiser of ours then relaxed on r²SCAN's forces the forms that might be lowest, and the forms and saddles of the lowest routes, aiming at 0.03 eV/Å, on 4 k-points and with a Gaussian smearing of 0.25 eV. Those runs had no spin. It passed by those of the host's hops that the potential, corrected by the case's DFT results, put about 0.3 eV or more under their route's top. For some lesser hop it found only a path that stays under the route's top, and no saddle. Hops in which atoms pass from site to site in a ring round the cell, or that take an antisite about half its width from the rest of the defect, were left out. Each relaxed hop was traced from end to end, in steps that move no atom by more than about 1 Å, so a short one may have no points but its ends and its top. No frequencies were calculated. Each energy is a single point on 26 k-points, with a search for lower electronic states, extrapolated from a smearing of 0.15 eV. There the program solves a few k-points and interpolates to the rest, and the search's trials take a coarser mesh. The other methods are such single points on r²SCAN's deciding structures, on 26 k-points, scaled to their own volume of CoSi2: PBEsol (390 eV, lengths × 0.9993) and RPBE (390 eV, lengths × 1.0144). Lengths, charges and moments are r²SCAN's. A route is a chain of hops that carries Mg on without end, at least partly along the named direction, and its migration barrier is its highest point over that defect's lowest form. A guest and its vacancy or extra atom travel together, within about half the cell's width, so routes on which they part are left out. Of the host's atoms only Co was sent from site to site, so forms and routes with antisites weren't sought, though any that turned up count. They could raise or lower the barrier. Each migration barrier counts from the lowest state in its own cell, so where the boundary binds the mover it can have a higher one than the crystal and still carry more.", "known_errors": "In random cases without a gap, a second search, twice as hard and on another potential, changed the easiest direction's value by 0.03 eV on average (2% of the mean value), and by over 0.1 eV in 4 of 32, and the other direction's by 0.02 eV on average (1% of the mean value), and by over 0.1 eV in 3 of 32. In tests, mostly of metals' grain boundaries, a new search in a cell of about twice the area changed the easiest direction's value by 0.15 eV on average (8% of the mean value), and by over 0.1 eV in 7 of 12, and the other direction's by 0.13 eV on average (6% of the mean value), and by over 0.1 eV in 3 of 11. One ordered boundary or interface at 0 K isn't a real one, which is more disordered and has many routes. ", "lab_check": "Too few measurements could be compared to pass or fail our migration barriers in conducting compounds. The mean error of r²SCAN was 1.56 eV for 3 loosely measured activation energies of guests in films of TiN (205% of their size, with all of ours too high). Such measurements disagree widely, and a film may have open gaps between its grains.", "clean_boundary": {"method": "r²SCAN", "crystal": "fluorite", "sigma": 5, "disorientation_deg": 36.87, "energy_J_m2": 1.29, "excess_volume_A": 0.22, "roomiest_hole_radius_A": 2.49, "roomiest_hole_radius_in_the_bulk_A": 2.3, "repeat_in_coincidence_cells": 2, "found_by": "A search of 6,984 trials on interatomic potentials, ranked by the learned PET-MAD, varied the grains' slide, the boundary's number of atoms and its repeat, at the crystal's composition. r²SCAN relaxed the lowest candidates, and this is the lowest of those that ended soundly, or the simplest that ties with it. Another form lies within 3% of its energy."}, "doubts": ["At the boundary a lone Co vacancy's lowest form has antisites in r²SCAN. Those weren't sought systematically beside the guest, so the pair may be only metastable, and its values don't compare with that vacancy's.", "Some of these results are doubtful; see the notes after them."], "in_the_perfect_crystal": [{"defect": "Mg in place of Co, with one Co vacancy", "searched": {"PET-MAD": {"starts": 108, "forms": 66, "paths": 183}, "r²SCAN": {"forms": 6, "paths": 5, "further_tops_looked_at": 9}}, "forms": [{"form": "A", "Mg": {"neighbours_A": {"Co": [2.48, 2.48], "Si": [2.56, 2.57, 2.57, 2.65, 2.82, 2.99, 2.99]}, "next_atom_beyond_those_A": 3.33, "Voronoi_volume_A3": 16.7, "from_the_nearest_Co_site_A": 1.89, "Bader_charge_e": 1.58}, "antisites": ["Mg on Si, 2.3 Å from the empty site", "Si on Co, 3.8 Å from the empty site"], "element_of_the_empty_site": "Co", "emptiest_Co_site_before_it_was_emptied": {"neighbours_A": {"Si": [2.3, 2.3, 2.3, 2.3, 2.3, 2.3, 2.3, 2.3]}, "next_atom_beyond_those_A": 3.76, "Voronoi_volume_A3": 10.6}, "nearest_atom_to_that_site_now_A": 0.03, "Mg_to_that_A": 2.56, "host_atoms_well_off_their_sites": 1, "over_the_lowest_form_eV": {"r²SCAN": 0.0}}, {"form": "B", "Mg": {"neighbours_A": {"Si": [2.5, 2.56, 2.56], "Co": [2.55, 2.55, 2.56]}, "next_atom_beyond_those_A": 2.92, "Voronoi_volume_A3": 16.3, "from_the_nearest_Co_site_A": 1.77, "Bader_charge_e": 1.59}, "antisites": ["Co on Si, 2.3 Å from the empty site", "Mg on Si, 2.3 Å from the empty site", "Si on Co, 3.8 Å from the empty site", "Si on Co, 3.8 Å from the empty site"], "element_of_the_empty_site": "Co", "emptiest_Co_site_before_it_was_emptied": {"neighbours_A": {"Si": [2.3, 2.3, 2.3, 2.3, 2.3, 2.3, 2.3, 2.3]}, "next_atom_beyond_those_A": 3.76, "Voronoi_volume_A3": 10.6}, "nearest_atom_to_that_site_now_A": 0.08, "Mg_to_that_A": 2.57, "host_atoms_well_off_their_sites": 3, "over_the_lowest_form_eV": {"r²SCAN": 1.86}}], "main_hops": [{"hop": 1, "between_forms": ["B", "A"], "atoms_that_move_A": [["Co", 2.38], ["Si", 2.26], ["Mg", 2.12]], "Mg_at_the_top": {"neighbours_A": {"Co": [2.48], "Si": [2.49, 2.5, 2.51, 2.62, 2.71, 2.88, 2.94, 3.0]}, "next_atom_beyond_those_A": 3.14, "Voronoi_volume_A3": 16.0, "Bader_charge_e": 1.58}, "top_over_its_two_ends_eV": {"r²SCAN": [1.0, 2.86]}, "top_over_the_lowest_form_eV": {"r²SCAN": 2.86}}], "lowest_route_in_any_direction": {"hops_in_a_repeat": 9, "repeat_A": 3.76, "highest_hop": 1, "migration_barrier_eV": {"r²SCAN": 2.86, "PBEsol": 2.74, "RPBE": 2.5}}}], "at_the_boundary": [{"defect": "Mg in place of Co, with one Co vacancy", "searched": {"PET-MAD": {"starts": 683, "forms": 576, "paths": 380}, "r²SCAN": {"forms": 67, "paths": 31, "further_tops_looked_at": 4}}, "forms": [{"form": "A", "Mg": {"height_A": 0.26, "neighbours_A": {"Co": [2.5, 2.81, 2.94, 3.01], "Si": [2.65, 2.67, 2.78, 2.8, 2.82, 2.83, 2.85, 2.88, 2.98, 3.03]}, "next_atom_beyond_those_A": 3.53, "Voronoi_volume_A3": 15.4, "from_the_nearest_Co_site_A": 2.32, "Bader_charge_e": 1.64}, "antisites": ["Si on Co, 2.3 Å from the empty site", "Si on Co, 4.0 Å from the empty site"], "atoms_between_sites": ["Co", "Mg", "Si"], "element_of_the_empty_site": "Si", "emptiest_Co_site_before_it_was_emptied": {"height_A": 0.45, "neighbours_A": {"Si": [2.23, 2.28, 2.3, 2.33, 2.34, 2.37], "Co": [2.64]}, "next_atom_beyond_those_A": 2.96, "Voronoi_volume_A3": 12.8}, "nearest_atom_to_that_site_now_A": 1.66, "Mg_to_that_A": 4.17, "host_atoms_well_off_their_sites": 3, "over_the_lowest_form_eV": {"r²SCAN": 0.0}}, {"form": "B", "Mg": {"height_A": 0.26, "neighbours_A": {"Co": [2.5, 2.81, 2.93, 3.01], "Si": [2.65, 2.67, 2.78, 2.8, 2.82, 2.83, 2.85, 2.89, 2.99, 3.02]}, "next_atom_beyond_those_A": 3.53, "Voronoi_volume_A3": 15.4, "from_the_nearest_Co_site_A": 2.32, "Bader_charge_e": 1.64}, "antisites": ["Si on Co, 2.3 Å from the empty site", "Si on Co, 4.0 Å from the empty site"], "atoms_between_sites": ["Co", "Mg"], "element_of_the_empty_site": "Si", "emptiest_Co_site_before_it_was_emptied": {"height_A": 1.21, "neighbours_A": {"Si": [2.22, 2.25, 2.26, 2.29, 2.38, 2.51, 2.53], "Co": [2.49, 2.63]}, "next_atom_beyond_those_A": 3.22, "Voronoi_volume_A3": 11.5}, "nearest_atom_to_that_site_now_A": 0.5, "Mg_to_that_A": 2.95, "host_atoms_well_off_their_sites": 3, "over_the_lowest_form_eV": {"r²SCAN": 0.02}}, {"form": "C", "Mg": {"height_A": 0.08, "neighbours_A": {"Si": [2.55, 2.71, 2.74, 2.95, 2.96, 3.07, 3.11, 3.28, 3.29], "Co": [2.61, 2.64]}, "next_atom_beyond_those_A": 3.75, "Voronoi_volume_A3": 19.0, "from_the_nearest_Co_site_A": 1.71, "Bader_charge_e": 1.59}, "antisites": ["Mg on Si, 2.3 Å from the empty site"], "atoms_between_sites": ["Si", "Si"], "element_of_the_empty_site": "Co", "emptiest_Co_site_before_it_was_emptied": {"height_A": 1.12, "neighbours_A": {"Si": [2.18, 2.29, 2.32, 2.33, 2.34, 2.35, 2.38], "Co": [2.64]}, "next_atom_beyond_those_A": 3.4, "Voronoi_volume_A3": 11.1}, "nearest_atom_to_that_site_now_A": 1.83, "Mg_to_that_A": 2.11, "host_atoms_well_off_their_sites": 2, "over_the_lowest_form_eV": {"r²SCAN": 1.97}}, {"form": "D", "Mg": {"height_A": 0.17, "neighbours_A": {"Co": [2.52, 2.65, 2.79], "Si": [2.59, 2.61, 2.64, 2.67, 2.67, 2.95]}, "next_atom_beyond_those_A": 3.31, "Voronoi_volume_A3": 17.1, "from_the_nearest_Co_site_A": 0.22, "Bader_charge_e": 1.59}, "emptiest_Co_site_before_it_was_emptied": {"height_A": 2.04, "neighbours_A": {"Si": [2.25, 2.26, 2.26, 2.27, 2.33, 2.36, 2.39], "Co": [2.56]}, "next_atom_beyond_those_A": 2.96, "Voronoi_volume_A3": 10.9}, "nearest_atom_to_that_site_now_A": 2.16, "Mg_to_that_A": 2.61, "host_atoms_well_off_their_sites": 1, "over_the_lowest_form_eV": {"r²SCAN": 2.45}}, {"form": "E", "Mg": {"height_A": 1.22, "neighbours_A": {"Si": [2.45, 2.6, 2.66, 2.69, 2.81, 2.85, 2.9, 2.98, 3.0, 3.04], "Co": [2.48, 2.58, 2.86, 2.86]}, "next_atom_beyond_those_A": 3.5, "Voronoi_volume_A3": 14.5, "from_the_nearest_Co_site_A": 0.82, "Bader_charge_e": 1.62}, "emptiest_Co_site_before_it_was_emptied": {"height_A": 0.03, "neighbours_A": {"Si": [2.31, 2.33, 2.38, 2.46, 2.47, 2.52, 2.55, 2.59, 2.62]}, "next_atom_beyond_those_A": 3.59, "Voronoi_volume_A3": 12.7}, "nearest_atom_to_that_site_now_A": 1.92, "Mg_to_that_A": 4.31, "over_the_lowest_form_eV": {"r²SCAN": 2.92}}, {"form": "F", "Mg": {"height_A": 0.99, "neighbours_A": {"Co": [2.41, 2.49], "Si": [2.54, 2.6, 2.73, 2.77, 2.8, 2.9, 2.92]}, "next_atom_beyond_those_A": 3.3, "Voronoi_volume_A3": 17.2, "from_the_nearest_Co_site_A": 1.99, "Bader_charge_e": 1.58}, "antisites": ["Mg on Si, 2.3 Å from the empty site", "Si on Co, 4.1 Å from the empty site"], "element_of_the_empty_site": "Co", "emptiest_Co_site_before_it_was_emptied": {"height_A": 0.03, "neighbours_A": {"Si": [2.31, 2.33, 2.38, 2.46, 2.47, 2.52, 2.55, 2.59, 2.62]}, "next_atom_beyond_those_A": 3.59, "Voronoi_volume_A3": 12.7}, "nearest_atom_to_that_site_now_A": 0.12, "Mg_to_that_A": 2.88, "host_atoms_well_off_their_sites": 1, "over_the_lowest_form_eV": {"r²SCAN": 3.18}}, {"form": "G", "Mg": {"height_A": 0.05, "neighbours_A": {"Si": [2.55, 2.71, 2.74, 2.98, 3.0, 3.04, 3.08, 3.12], "Co": [2.56, 2.56]}, "next_atom_beyond_those_A": 3.38, "Voronoi_volume_A3": 18.4, "from_the_nearest_Co_site_A": 1.83, "Bader_charge_e": 1.59}, "antisites": ["Mg on Si, 2.4 Å from the empty site"], "atoms_between_sites": ["Co", "Si", "Si"], "element_of_the_empty_site": "Co", "emptiest_Co_site_before_it_was_emptied": {"height_A": 1.96, "neighbours_A": {"Si": [2.29, 2.29, 2.3, 2.33, 2.34, 2.36, 2.4, 2.52], "Co": [2.97]}, "next_atom_beyond_those_A": 3.55, "Voronoi_volume_A3": 11.2}, "nearest_atom_to_that_site_now_A": 2.08, "Mg_to_that_A": 2.45, "host_atoms_well_off_their_sites": 3, "over_the_lowest_form_eV": {"r²SCAN": 3.2}}, {"form": "H", "Mg": {"height_A": 1.33, "neighbours_A": {"Si": [2.51, 2.58, 2.62, 2.62, 2.64, 2.66], "Co": [2.63]}, "next_atom_beyond_those_A": 2.98, "Voronoi_volume_A3": 16.3, "from_the_nearest_Co_site_A": 0.83, "Bader_charge_e": 1.6}, "emptiest_Co_site_before_it_was_emptied": {"height_A": 0.17, "neighbours_A": {"Si": [2.28, 2.32, 2.34, 2.49, 2.49, 2.73], "Co": [2.52, 2.56, 2.61, 2.63]}, "next_atom_beyond_those_A": 3.27, "Voronoi_volume_A3": 12.4}, "nearest_atom_to_that_site_now_A": 0.98, "Mg_to_that_A": 1.84, "host_atoms_well_off_their_sites": 3, "over_the_lowest_form_eV": {"r²SCAN": 3.79}}, {"form": "I", "Mg": {"height_A": 0.02, "neighbours_A": {"Si": [2.57, 2.59, 2.59, 2.62, 2.63, 2.64, 2.66, 2.67, 2.7], "Co": [2.69, 2.82, 2.92, 2.97]}, "next_atom_beyond_those_A": 3.96, "Voronoi_volume_A3": 14.0, "from_the_nearest_Co_site_A": 2.65, "Bader_charge_e": 1.65}, "antisites": ["Si on Co, 2.6 Å from the empty site"], "atoms_between_sites": ["Mg"], "element_of_the_empty_site": "Si", "emptiest_Co_site_before_it_was_emptied": {"height_A": 0.45, "neighbours_A": {"Si": [2.23, 2.28, 2.3, 2.33, 2.34, 2.37], "Co": [2.64]}, "next_atom_beyond_those_A": 2.96, "Voronoi_volume_A3": 12.8}, "nearest_atom_to_that_site_now_A": 2.0, "Mg_to_that_A": 3.05, "host_atoms_well_off_their_sites": 1, "over_the_lowest_form_eV": {"r²SCAN": 4.16}}, {"form": "J", "Mg": {"height_A": 1.2, "neighbours_A": {"Si": [2.48, 2.66, 2.7, 2.74, 2.76, 2.91, 2.96, 3.05, 3.07, 3.09], "Co": [2.49, 2.52, 2.84, 3.01]}, "next_atom_beyond_those_A": 3.52, "Voronoi_volume_A3": 15.1, "from_the_nearest_Co_site_A": 0.83, "Bader_charge_e": 1.63}, "emptiest_Co_site_before_it_was_emptied": {"height_A": 0.03, "neighbours_A": {"Si": [2.31, 2.33, 2.38, 2.46, 2.47, 2.52, 2.55, 2.59, 2.62]}, "next_atom_beyond_those_A": 3.59, "Voronoi_volume_A3": 12.7}, "nearest_atom_to_that_site_now_A": 1.93, "Mg_to_that_A": 4.19, "host_atoms_well_off_their_sites": 1, "over_the_lowest_form_eV": {"r²SCAN": 4.35}}], "main_hops": [{"hop": 1, "between_forms": ["H", "D"], "atoms_that_move_A": [["Mg", 1.93], ["Si", 1.75], ["Si", 1.68], ["Si", 0.97]], "Mg_at_the_top": {"height_A": 1.3, "neighbours_A": {"Si": [2.51, 2.58, 2.58, 2.61, 2.68, 2.69], "Co": [2.67]}, "next_atom_beyond_those_A": 2.96, "Voronoi_volume_A3": 16.2, "Bader_charge_e": 1.6}, "top_over_its_two_ends_eV": {"r²SCAN": [0.01, 1.35]}, "top_over_the_lowest_form_eV": {"r²SCAN": 3.8}}, {"hop": 2, "between_forms": ["I", "F"], "atoms_that_move_A": [["Mg", 2.64]], "Mg_at_the_top": {"height_A": 0.51, "neighbours_A": {"Si": [2.4, 2.42, 2.46, 2.54, 2.67, 2.9], "Co": [2.44]}, "next_atom_beyond_those_A": 3.26, "Voronoi_volume_A3": 16.9, "Bader_charge_e": 1.6}, "top_over_its_two_ends_eV": {"r²SCAN": [0.78, 1.75]}, "top_over_the_lowest_form_eV": {"r²SCAN": 4.94}}, {"hop": 3, "between_forms": ["C", "G"], "atoms_that_move_A": [["Co", 2.66]], "Co_at_the_top": {"height_A": 2.3, "neighbours_A": {"Si": [2.06, 2.13, 2.14]}, "next_atom_beyond_those_A": 2.49, "Voronoi_volume_A3": 13.9, "Bader_charge_e": -1.0, "moment_muB": 0.84}, "top_over_its_two_ends_eV": {"r²SCAN": [3.02, 1.79]}, "top_over_the_lowest_form_eV": {"r²SCAN": 4.98}}, {"hop": 4, "between_forms": ["J", "one that isn't listed"], "atoms_that_move_A": [["Co", 2.63]], "Co_at_the_top": {"height_A": 0.16, "neighbours_A": {"Si": [2.07, 2.08, 2.15, 2.16]}, "next_atom_beyond_those_A": 2.5, "Voronoi_volume_A3": 11.7, "Bader_charge_e": -1.35}, "top_over_the_lowest_form_eV": {"r²SCAN": 5.1}}, {"hop": 5, "between_forms": ["E", "J"], "atoms_that_move_A": [["Co", 2.05]], "Co_at_the_top": {"height_A": 0.81, "neighbours_A": {"Si": [2.2, 2.21, 2.35, 2.5, 2.57], "Co": [2.35, 2.71], "Mg": [2.47]}, "next_atom_beyond_those_A": 2.89, "Voronoi_volume_A3": 12.2, "Bader_charge_e": -0.5, "moment_muB": 0.93}, "top_over_its_two_ends_eV": {"r²SCAN": [2.23, 0.81]}, "top_over_the_lowest_form_eV": {"r²SCAN": 5.15}}], "lowest_route_along_[001]": {"highest_hop": 3, "migration_barrier_eV": {"r²SCAN": 4.98, "PBEsol": 4.81, "RPBE": 4.27}}, "lowest_route_along_[1-30]": {"hops_in_a_repeat": 25, "repeat_A": {"[001]": 0.0, "[1-30]": 8.41}, "highest_hop": 5, "migration_barrier_eV": {"r²SCAN": 5.15, "PBEsol": 4.71, "RPBE": 4.39}}}], "result": {"in the perfect crystal": {"migration_barrier_eV": {"r²SCAN": 2.86, "PBEsol": 2.74, "RPBE": 2.5}}, "along [001]": {"migration_barrier_eV": {"r²SCAN": 4.98, "PBEsol": 4.81, "RPBE": 4.27}}, "along [1-30]": {"migration_barrier_eV": {"r²SCAN": 5.15, "PBEsol": 4.71, "RPBE": 4.39}}, "segregation_energy_eV_negative_if_bound": {"r²SCAN": -4.27, "PBEsol": -3.93, "RPBE": -3.51}, "easiest_top_over_the_lowest_state_in_the_perfect_crystal_eV": {"r²SCAN": 0.71, "PBEsol": 0.78, "RPBE": 0.76}, "easiest_direction_less_the_perfect_crystal_eV": {"r²SCAN": 2.13, "PBEsol": 1.97, "RPBE": 1.77}, "agreement": "The methods agree on the sign. In r²SCAN, PBEsol and RPBE the migration barrier is higher along the boundary. They span 0.36 eV, or 17% of the largest.", "with_the_segregation_energy_counted": {"about": "That difference plus the segregation energy is the change in the activation energy of the flux that this defect carries, while it's dilute and in equilibrium with the perfect crystal. A strongly bound one soon fills its sites, and then gains less. Another defect may carry more.", "easiest_direction_less_the_perfect_crystal_eV": {"r²SCAN": -2.15, "PBEsol": -1.96, "RPBE": -1.74}, "agreement": "The methods agree on the sign. In r²SCAN, PBEsol and RPBE that flux has a lower activation energy along the boundary. They span 0.41 eV, or 19% of the largest."}, "log10_rates": {"about": "The common logarithm of (kT/h) exp(−E/kT), per second, with that migration barrier as E. The prefactor is assumed, and entropies and correlation are left out, so it may be off by a few powers of ten. It's for a defect that is already there.", "at_100_C": {"easiest direction": {"r²SCAN": -54.4, "PBEsol": -50.7, "RPBE": -44.8, "spread": 9.6}, "perfect crystal": {"r²SCAN": -25.7, "PBEsol": -24.1, "RPBE": -20.9, "spread": 4.8}}, "at_400_C": {"easiest direction": {"r²SCAN": -24.1, "PBEsol": -22.1, "RPBE": -18.8, "spread": 5.3}, "perfect crystal": {"r²SCAN": -8.3, "PBEsol": -7.4, "RPBE": -5.6, "spread": 2.7}}}}, "structures": {"of": "Mg in place of Co, with one Co vacancy, at the boundary, relaxed in r²SCAN", "cell_A": [[10.6311, 0.0, 0.0], [0.0, 8.4046, 0.0], [0.0, 0.0, 24.8159]], "boundary_at_z_A": 12.41, "symbols": "Si Si Si Si Si Si Si Si Si Si Si Si Si Si Si Si Si Si Si Si Co Co Co Co Co Co Co Co Co Co Si Si Si Si Si Si Si Si Si Si Si Si Si Si Si Si Si Si Si Si Si Si Si Si Si Si Si Si Si Si Si Si Si Si Si Si Si Si Si Si Si Si Si Si Si Si Si Si Si Si Si Si Si Si Si Si Si Si Si Si Si Si Si Si Si Si Si Si Si Si Si Si Si Si Si Si Si Si Si Si Si Si Si Si Si Si Si Si Si Si Si Si Si Si Si Si Co Co Co Co Co Co Co Co Co Co Co Co Co Co Co Co Co Co Co Co Co Co Co Co Co Co Co Co Co Co Co Co Co Co Co Co Co Co Co Co Co Co Co Co Co Co Mg", "lowest_form_A": [[3.66, 7.07, 0.01], [0.06, 6.96, 0.96], [9.3, 2.71, 1.14], [1.3, 2.67, 1.15], [3.94, 2.69, 1.15], [6.72, 2.5, 1.17], [1.42, 0.26, 1.95], [9.24, 0.24, 1.96], [4.04, 0.05, 1.97], [6.64, 0.03, 1.98], [1.36, 8.12, 22.98], [9.35, 8.11, 22.99], [9.25, 2.19, 23.51], [1.4, 2.17, 23.52], [6.73, 2.35, 23.58], [3.94, 2.54, 23.59], [6.38, 4.64, 24.62], [8.87, 5.31, 24.75], [1.8, 5.15, 24.79], [7.25, 7.15, 24.79], [2.72, 0.79, 0.03], [8.02, 0.85, 0.06], [5.47, 6.51, 1.22], [7.83, 4.4, 1.83], [2.63, 4.32, 1.97], [8.08, 4.06, 22.85], [5.45, 6.57, 23.54], [0.08, 6.29, 23.7], [10.61, 3.74, 24.37], [4.04, 4.79, 24.64], [9.25, 6.01, 2.78], [1.36, 6.0, 2.82], [3.97, 5.98, 2.88], [6.68, 6.02, 3.01], [9.24, 3.54, 3.62], [6.61, 3.5, 3.66], [1.34, 3.52, 3.67], [3.98, 3.48, 3.68], [1.32, 1.01, 4.5], [3.98, 1.01, 4.5], [6.63, 1.0, 4.51], [9.31, 1.02, 4.53], [1.31, 6.9, 5.31], [3.98, 6.91, 5.34], [9.33, 6.92, 5.34], [6.62, 6.92, 5.37], [1.32, 4.39, 6.16], [9.29, 4.39, 6.16], [3.95, 4.36, 6.22], [6.65, 4.38, 6.22], [9.3, 1.87, 7.05], [1.33, 1.86, 7.08], [3.96, 1.86, 7.1], [6.64, 1.87, 7.05], [1.31, 7.76, 7.92], [9.34, 7.76, 7.9], [3.97, 7.78, 7.91], [6.62, 7.78, 7.9], [9.32, 5.28, 8.67], [1.32, 5.25, 8.69], [6.66, 5.33, 8.6], [3.92, 5.31, 8.62], [9.28, 2.76, 9.53], [3.94, 2.62, 9.56], [1.31, 2.72, 9.58], [6.71, 2.66, 9.52], [3.94, 0.27, 10.65], [6.65, 0.26, 10.5], [9.32, 0.27, 10.51], [1.34, 0.29, 10.68], [1.39, 6.08, 11.15], [9.23, 6.13, 11.14], [3.9, 6.14, 11.2], [6.71, 6.19, 11.18], [3.88, 3.59, 12.19], [1.43, 3.65, 12.13], [9.24, 3.81, 12.06], [5.22, 1.43, 13.38], [6.71, 3.77, 12.14], [10.74, 1.44, 13.39], [1.36, 5.75, 13.55], [9.26, 5.75, 13.57], [6.67, 5.78, 13.61], [3.96, 5.78, 13.58], [9.27, 8.17, 14.41], [1.41, 8.16, 14.38], [6.69, 8.18, 14.41], [3.9, 8.18, 14.38], [1.39, 2.37, 15.22], [9.28, 2.35, 15.23], [6.65, 2.34, 15.25], [3.95, 2.36, 15.24], [1.37, 4.83, 16.02], [3.97, 4.83, 16.03], [9.27, 4.83, 16.02], [6.66, 4.83, 16.03], [9.32, 7.36, 16.9], [6.62, 7.38, 16.93], [4.01, 7.38, 16.94], [1.32, 7.36, 16.9], [9.31, 1.5, 17.75], [6.64, 1.5, 17.77], [1.33, 1.5, 17.74], [4.0, 1.5, 17.76], [9.3, 4.01, 18.54], [1.33, 4.01, 18.55], [6.63, 4.03, 18.58], [4.0, 4.02, 18.58], [1.35, 6.54, 19.42], [9.29, 6.55, 19.41], [6.67, 6.55, 19.44], [3.98, 6.54, 19.45], [9.31, 0.67, 20.22], [1.35, 0.64, 20.24], [6.64, 0.7, 20.29], [4.01, 0.7, 20.3], [1.28, 3.14, 21.06], [9.33, 3.16, 21.09], [3.92, 3.22, 21.1], [6.7, 3.23, 21.11], [1.32, 5.73, 21.85], [6.72, 5.69, 21.89], [9.34, 5.72, 21.91], [3.97, 5.65, 22.04], [6.66, 8.31, 22.75], [4.03, 8.31, 22.78], [5.31, 1.78, 2.73], [10.61, 1.86, 2.81], [2.66, 7.74, 3.63], [8.0, 7.74, 3.67], [10.6, 5.21, 4.44], [5.3, 5.17, 4.57], [7.96, 2.7, 5.34], [2.65, 2.67, 5.37], [10.65, 0.18, 6.2], [5.29, 0.2, 6.21], [2.62, 6.11, 7.0], [7.99, 6.12, 7.0], [-0.0, 3.58, 7.88], [5.3, 3.58, 7.94], [2.62, 0.98, 8.83], [7.99, 0.99, 8.75], [0.01, 6.96, 9.67], [5.29, 6.95, 9.66], [7.9, 4.47, 10.3], [5.31, 4.43, 10.36], [5.38, 2.08, 11.32], [10.56, 2.11, 11.34], [2.72, 4.39, 10.34], [7.97, 7.43, 12.58], [2.64, 7.49, 12.49], [2.69, 3.96, 14.16], [7.95, 3.92, 14.14], [5.3, 6.53, 15.2], [0.01, 6.49, 15.16], [7.98, 0.64, 16.09], [2.66, 0.64, 16.08], [0.01, 3.17, 16.85], [5.31, 3.17, 16.88], [2.67, 5.69, 17.71], [7.96, 5.69, 17.7], [0.01, 8.22, 18.56], [5.32, 8.23, 18.62], [7.98, 2.36, 19.43], [2.66, 2.34, 19.42], [10.62, 4.85, 20.22], [5.31, 4.86, 20.31], [8.02, 7.44, 21.15], [2.67, 7.42, 21.17], [10.63, 1.36, 21.96], [5.32, 1.62, 22.04], [2.46, 4.03, 22.77], [8.01, 1.52, 12.67]], "top_of_the_easiest_route_A": [[3.66, 7.07, 0.01], [0.06, 6.96, 0.96], [9.3, 2.71, 1.14], [1.3, 2.67, 1.15], [3.94, 2.69, 1.15], [6.72, 2.5, 1.17], [1.42, 0.26, 1.95], [9.24, 0.24, 1.96], [4.04, 0.05, 1.97], [6.64, 0.03, 1.98], [1.36, 8.12, 22.98], [9.35, 8.11, 22.99], [9.25, 2.19, 23.51], [1.4, 2.17, 23.52], [6.73, 2.35, 23.58], [3.94, 2.54, 23.59], [6.38, 4.64, 24.62], [8.87, 5.31, 24.75], [1.8, 5.15, 24.79], [7.25, 7.15, 24.79], [2.72, 0.79, 0.03], [8.02, 0.85, 0.06], [5.47, 6.51, 1.22], [7.83, 4.4, 1.83], [2.63, 4.32, 1.97], [8.08, 4.06, 22.85], [5.45, 6.57, 23.54], [0.08, 6.29, 23.7], [10.61, 3.74, 24.37], [4.04, 4.79, 24.64], [9.26, 5.98, 2.77], [1.34, 5.98, 2.8], [3.96, 5.96, 2.84], [6.69, 6.0, 2.98], [9.22, 3.51, 3.61], [6.61, 3.46, 3.64], [1.33, 3.49, 3.63], [3.98, 3.45, 3.65], [1.29, 0.95, 4.47], [4.0, 0.95, 4.47], [6.63, 0.95, 4.48], [9.29, 0.99, 4.5], [1.29, 6.85, 5.25], [3.99, 6.85, 5.26], [9.27, 6.81, 5.35], [6.65, 6.83, 5.34], [1.29, 4.27, 6.07], [9.29, 4.29, 6.16], [3.95, 4.29, 6.12], [6.6, 4.29, 6.2], [9.24, 1.77, 7.0], [1.31, 1.76, 6.97], [3.95, 1.74, 6.99], [6.6, 1.8, 7.02], [1.29, 7.67, 7.76], [9.27, 7.63, 7.83], [4.0, 7.63, 7.8], [6.57, 7.59, 7.87], [9.24, 5.09, 8.68], [1.22, 5.29, 8.28], [6.63, 5.09, 8.69], [3.85, 5.12, 8.62], [9.23, 2.56, 9.47], [3.85, 2.61, 9.43], [1.2, 2.3, 9.54], [6.57, 2.62, 9.53], [3.97, 0.01, 10.35], [6.53, 0.04, 10.37], [9.19, -0.01, 10.32], [1.39, -0.08, 10.3], [1.19, 6.04, 11.4], [9.18, 5.98, 11.19], [3.78, 5.84, 11.15], [6.62, 5.81, 11.19], [4.26, 3.75, 12.5], [1.19, 0.89, 12.44], [8.73, 3.33, 12.36], [3.5, 1.18, 12.42], [6.91, 1.41, 12.37], [9.48, 1.1, 12.39], [1.42, 5.86, 13.74], [9.28, 5.94, 13.57], [6.68, 5.78, 13.6], [3.94, 5.96, 13.67], [9.22, 8.33, 14.43], [1.43, 8.28, 14.52], [6.61, 8.41, 14.4], [4.05, 8.41, 14.5], [1.44, 2.49, 15.27], [9.26, 2.47, 15.29], [6.66, 2.55, 15.28], [3.99, 2.51, 15.44], [1.36, 4.98, 16.13], [4.04, 5.0, 16.14], [9.33, 5.0, 16.11], [6.69, 4.99, 16.1], [9.3, 7.5, 16.95], [6.65, 7.49, 16.95], [4.04, 7.48, 16.98], [1.34, 7.48, 16.98], [9.31, 1.6, 17.76], [6.66, 1.61, 17.77], [1.34, 1.59, 17.79], [4.03, 1.61, 17.81], [9.31, 4.09, 18.56], [1.36, 4.1, 18.58], [6.68, 4.15, 18.66], [4.0, 4.13, 18.66], [1.34, 6.62, 19.47], [9.32, 6.62, 19.45], [6.67, 6.63, 19.49], [4.01, 6.63, 19.5], [9.3, 0.74, 20.26], [1.38, 0.71, 20.27], [6.66, 0.76, 20.31], [4.01, 0.75, 20.32], [1.28, 3.18, 21.08], [9.34, 3.2, 21.1], [3.94, 3.28, 21.13], [6.69, 3.27, 21.13], [1.33, 5.76, 21.87], [6.76, 5.73, 21.92], [9.33, 5.74, 21.93], [3.94, 5.68, 22.08], [6.65, 8.33, 22.76], [4.03, 8.34, 22.8], [5.32, 1.76, 2.71], [10.6, 1.84, 2.8], [2.64, 7.7, 3.6], [8.01, 7.71, 3.66], [10.58, 5.15, 4.44], [5.31, 5.13, 4.51], [7.93, 2.65, 5.32], [2.64, 2.6, 5.31], [10.59, 0.1, 6.15], [5.32, 0.1, 6.16], [2.66, 6.02, 6.89], [7.94, 5.96, 7.03], [-0.01, 3.43, 7.88], [5.21, 3.47, 7.86], [2.64, 0.84, 8.69], [7.89, 0.87, 8.71], [-0.02, 6.74, 9.6], [5.21, 6.68, 9.64], [8.02, 4.22, 10.38], [1.1, 4.34, 10.11], [5.09, 1.93, 11.14], [6.5, 3.71, 12.39], [7.84, 7.68, 12.36], [2.68, 7.45, 12.42], [5.19, 1.85, 13.68], [2.76, 4.16, 14.39], [8.1, 4.18, 14.38], [5.36, 6.69, 15.19], [-0.0, 6.72, 15.21], [7.96, 0.78, 16.07], [2.68, 0.75, 16.13], [0.03, 3.26, 16.86], [5.36, 3.34, 17.01], [2.68, 5.81, 17.78], [7.99, 5.82, 17.78], [0.01, 8.31, 18.62], [5.34, 8.32, 18.64], [7.98, 2.43, 19.46], [2.67, 2.42, 19.45], [10.63, 4.9, 20.23], [5.32, 4.94, 20.37], [8.04, 7.49, 21.18], [2.68, 7.47, 21.19], [10.63, 1.38, 21.97], [5.32, 1.64, 22.05], [2.46, 4.05, 22.79], [11.98, 3.44, 12.41]]}, "notes_on_the_results": {"doubts": ["For Mg in place of Co, with one Co vacancy, at the boundary: its lowest form has an atom on another element's site, and might come apart. Such forms weren't sought systematically, so other cells may have one that was missed. In r²SCAN, at the relaxations' settings, it lies 1.14 eV under the lowest relaxed form with none, from which its barriers would be that much lower. The relaxed hops of its routes don't pass that form, so its barriers assume equilibrium between the forms, and leaving it may take more.", "For Mg in place of Co, with one Co vacancy, at the boundary: its route along [001] passes a form with an atom on another element's site, and such routes weren't sought systematically.", "For Mg in place of Co, with one Co vacancy, at the boundary: its route along [1-30] passes a form with an atom on another element's site, and such routes weren't sought systematically.", "For Mg in place of Co, with one Co vacancy, at the boundary: the final single point at its highest point along [1-30] may be in another electronic state than the one that was relaxed, or differ by its mesh. Its largest force is 0.61 eV/Å.", "For Mg in place of Co, with one Co vacancy, in the perfect crystal: its lowest form has an atom on another element's site, and might come apart. Such forms weren't sought systematically, so other cells may have one that was missed. In r²SCAN, at the relaxations' settings, it lies 0.96 eV under the lowest relaxed form with none, from which its barriers would be that much lower.", "For Mg in place of Co, with one Co vacancy, in the perfect crystal: its route in any direction passes a form with an atom on another element's site, and such routes weren't sought systematically."]}, "run_times": ["search for forms and paths on the learned potential PET-MAD, 2 runs (95 to 173 atoms): 27 to 15,839 s each on 16 vCPUs (AMD EPYC, AMD EPYC 9755).", "r²SCAN relaxations of forms, paths and saddles in the DFT code, 20 runs (95 to 173 atoms): 14 to 256 s each on one H100.", "force constants on the learned potential PET-MAD, from which DFT's optimiser starts, 18 runs (95 to 173 atoms): 42 to 784 s each on 8 vCPUs (AMD EPYC, AMD EPYC 9755, Intel Xeon).", "search for forms and paths on the learned potential PET-MAD, 15 runs (95 to 173 atoms): 2 to 5,429 s each on 8 vCPUs (AMD EPYC, AMD EPYC 9755, Intel Xeon).", "r²SCAN single point, with a search for lower electronic states, in the DFT code, 15 runs (173 atoms): 45 to 105 s each on one H100.", "PBEsol stresses of the perfect crystal, for its lattice, in the DFT code (3 atoms): 6 s on 16 vCPUs (AMD EPYC).", "PBEsol single point, with a search for lower electronic states, in the DFT code, 5 runs (173 atoms): 21 to 28 s each on one H100.", "RPBE stresses of the perfect crystal, for its lattice, in the DFT code (3 atoms): 6 s on 16 vCPUs (AMD EPYC).", "RPBE single point, with a search for lower electronic states, in the DFT code, 5 runs (173 atoms): 22 to 34 s each on one H100.", "r²SCAN single point, with a search for lower electronic states, in the DFT code (174 atoms): 42 s on one H200.", "PBEsol single point, with a search for lower electronic states, in the DFT code (174 atoms): 25 s on one H200.", "RPBE single point, with a search for lower electronic states, in the DFT code (174 atoms): 19 s on one H200.", "r²SCAN relaxations of forms, paths and saddles in the DFT code, 8 runs (95 atoms): 252 to 754 s each on 8 vCPUs (AMD EPYC 9755).", "r²SCAN single point, with a search for lower electronic states, in the DFT code, 4 runs (95 to 96 atoms): 340 to 602 s each on 8 vCPUs (AMD EPYC, AMD EPYC 9755).", "PBEsol single point, with a search for lower electronic states, in the DFT code, 3 runs (95 to 96 atoms): 149 to 273 s each on 8 vCPUs (AMD EPYC, AMD EPYC 9755).", "RPBE single point, with a search for lower electronic states, in the DFT code, 3 runs (95 to 96 atoms): 137 to 292 s each on 8 vCPUs (AMD EPYC, AMD EPYC 9755)."]}